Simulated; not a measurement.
{"formula": "BaGa2Ge2O8", "space_group": "P2_1/c", "property": "point defect", "of": {"defect": "Si on Ga's site", "site": ["Ga", "4e", 0.0712, 0.6919, 0.0615]}, "method": {"name": "DD-RSH-CAM supercell at one k-point, with the atoms held where r²SCAN left them after a search in PBEsol, and corrected for its size", "program": "VASP 6.6.1, with our DFT code for the band gap and the permittivities, and pydefect 0.10.1 for the correction", "known_error": "Seventeen donors' levels were 0.19 eV from measured ones on average, but the six deeper than 0.1 eV were 0.4 off and the worst 1.7."}, "notes": ["Charges from +1 to −1 were calculated, in a supercell of 104 atoms whose images lie 12.8 Å apart. There, at one mean-value k-point, away from Γ, VASP relaxed twelve defect structures with PBEsol, and then, with r²SCAN, the best at each charge that the defect held. A relaxation stops, often at its first step in the second functional, once it is predicted to gain under 4 meV more in the first or 8 meV in the second, and that gain is counted. One that runs out of steps may have up to 50 meV left. The size correction (after Kumagai and Oba) uses a static permittivity of 7.1 to 7.3 by axis. Of two sites it is on the one that is lowest at a charge of +1, by 0.01 eV in PBEsol. Its other charges were started only there, and on another site its levels may differ.", "Only the nearest neighbours are listed, so longer bonds may be left out.", "In our tests on nine oxides of Zn, Cd or main-group metals, DD-RSH-CAM's gap was always wider than the measured one, by 0.7 eV on average. So this gap may be too wide, and levels may lie nearer one edge or both than is given.", "The remaining notes are on the crystal's structure and ground state.", "The gap in r²SCAN is typically 20 to 30% too narrow, by our tests."], "caution": "Some of these results are doubtful; see the notes after them.", "structure": {"cell": {"a": 8.794, "b": 9.954, "c": 9.372, "beta": 90.32}, "sites": [["Ba", "4e", 0.2499, 0.0879, 0.1087], ["Ga", "4e", 0.0712, 0.6919, 0.0615], ["Ga", "4e", 0.4328, 0.0798, 0.7288], ["Ge", "4e", 0.0628, 0.0835, 0.7355], ["Ge", "4e", 0.4386, 0.6961, 0.065], ["O", "4e", 0.006, 0.0771, 0.3027], ["O", "4e", 0.0587, 0.6336, 0.6257], ["O", "4e", 0.0629, 0.1916, 0.5898], ["O", "4e", 0.2447, 0.0879, 0.8137], ["O", "4e", 0.2609, 0.6433, 0.0065], ["O", "4e", 0.4297, 0.1906, 0.5746], ["O", "4e", 0.4411, 0.6363, 0.624], ["O", "4e", 0.4928, 0.0896, 0.2992]], "relaxed_in": "r²SCAN", "starting_structure": "a measured one from the Crystallography Open Database"}, "values": {"host_band_gap_eV": 7.81, "stable_charges": [1, -1], "further_charges_may_be_stable": true, "transition_levels": [{"charges": "+1/-1", "above_valence_band_eV": 7.16, "below_conduction_band_eV": 0.65}]}, "ground_state": {"method": "r²SCAN", "program": "our DFT code", "energy_above_hull_meV_per_atom": 0, "magnetic_order": "none"}, "notes_on_the_results": {"notes": ["VASP then ran DD-RSH-CAM on three of the defect's structures and on the perfect cell, with the atoms held. Those are the states that were stable in r²SCAN or might become so, and the hybrid hasn't tested any other charge. The valence-band top is the perfect cell's highest level, moved by r²SCAN's step from its k-point to the true top, and the gap of 7.8 eV is DD-RSH-CAM's by our DFT code. DD-RSH-CAM's share of exact exchange falls from 100% at short range to 35% at long range, which is the inverse of the crystal's electronic permittivity, and is half way between at 0.4 Å.", "As the Fermi level rises through the gap, the defect's charge goes from +1 to −1. (+1/−1) lies 7.16 eV above the valence-band top and 0.65 eV below the conduction-band bottom. It takes more than one electron at once (negative U), and there the charge 0 lies 0.54 eV higher by a hydrogen-like estimate.", "Counting from the valence-band top, the study from r²SCAN's energies, in HSE06's gap of 5.3 eV, has (+1/0) at 4.70 eV; (0/−1) unsettled at 5.02 eV. That puts (+1/0) 0.62 eV below HSE06's conduction-band bottom. That study's energy at a charge of 0 isn't plain r²SCAN's, whose self-interaction tends to spread a carrier. The trapped electron's energy is taken from its orbital, as calculated in the same structure without that carrier. Not all of that study's levels are settled.", "At a charge of +1, it has 4 O at 1.63 Å, where Ga had 4 O at 1.81 to 1.84 Å. At a charge of −1, it has 4 O at 1.64 Å, where Ga had 4 O at 1.81 to 1.84 Å, and lies 0.4 Å off the site, and one O atom has moved 1.3 Å off its site.", "At a charge of −1, DD-RSH-CAM leaves a force of 2.3 eV/Å, net of any in the perfect cell, on an atom, so that state might gain up to some tenths of an eV by relaxing. With self-interaction taken out, the study in r²SCAN traps an electron 0.62 eV from the conduction-band bottom, at a charge of 0. Methods can differ by half an eV or more on such a carrier, even on one structure.", "At a charge of −1 the extra electrons spread widely from each of the search's usual starting structures that settled in PBEsol, whose conduction band lies too low. So four distorted starting structures were relaxed again at a k-point where that band lies 0.49 eV higher. The lowest structure that kept those electrons localised was relaxed in r²SCAN at the usual k-point, and kept them there too.", "A charge of 0 came out stable in r²SCAN, and here its energy is only an estimate, so the level that skips it may be false.", "The remaining notes are on the crystal's structure and ground state.", "An estimate puts this formula's other structure higher. It rests on a stored DFT result in our DFT code's r²SCAN+rVV10, shifted by a fit to the scale of our DFT code's r²SCAN. Only the shift depends on a structure that a learned potential relaxed."]}, "run_times": {"this_property": ["Our DFT code, r²SCAN DFPT permittivity and Born charges with their ground state (52 atoms, 16 k-points, further k-points of its own for the field's response): 69 s on 16 vCPUs (AMD EPYC).", "Our DFT code, RPA@r²SCAN dielectric matrix at one q-point with its ground state (52 atoms, 1 k-point, 3,422 empty bands, 100 eV screening cutoff): 4.3 min on 16 vCPUs (AMD EPYC).", "Our DFT code, DD-RSH-CAM single point (52 atoms, 8 k-points): 4.7 min on 32 vCPUs (AMD EPYC).", "Our DFT code, DD-RSH-CAM's screened stand-in single point with band energies (52 atoms, 8 k-points, bands at 1 k-point): 4.8 min on 32 vCPUs (AMD EPYC).", "Our DFT code, r²SCAN single point (52 atoms, 16 k-points): 18 s on 16 vCPUs (AMD EPYC).", "Our DFT code, HSE06 single point with band energies (52 atoms, 8 k-points, bands at 1 k-point): 3.6 min on 32 vCPUs (AMD EPYC).", "Our DFT code, r²SCAN single point with band energies (52 atoms, 24 k-points, bands at 4 k-points): 23 s on 16 vCPUs (AMD EPYC).", "Our DFT code, r²SCAN DFPT Γ-point phonons, permittivity and Born charges with their ground state (52 atoms, 16 k-points, further k-points of its own for the field's response): 4.8 min on 16 vCPUs (AMD EPYC).", "pydefect, finite-size charge corrections, 18 runs: 2 to 3 s each on 4 vCPUs (AMD EPYC), summing to 44 s.", "Its runs, timed or not, include those on the perfect crystal, and the semilocal search for the defect's structures."]}}